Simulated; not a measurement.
{"material": "amorphous Ta₀.₆Hf₀.₄O₂.₃ on GaN", "family": "amorphous insulators on GaN and silicon carbide", "design": {"channel": "GaN", "host": "Ta", "guest": "Hf", "share": 0.4, "nitrogen": 0}, "what": "one periodic stack of amorphous Ta₀.₆Hf₀.₄O₂.₃ and GaN(0001), with two interfaces", "formula": "Ga120Hf12Ta18H18N120O78", "method": "Quenched from the melt with the learned potential PET-MAD, and partly relaxed in r²SCAN with the channel's inner planes held. The barriers use this stack's line-up, HSE06 edges for the channel, and dielectric-dependent PBE0 edges for the vibrating glass. The channel is two mirrored halves, whose backs are capped with hydrogen and face each other across a gap.", "check_against_measurements": {"summary": "Barriers for holes were compared with 18 photoemission values from three groups, mostly of simple oxides on GaN. A change of insulator within one group's values was 0.63 eV off, against 1.03 eV for predicting no change, but among the metal oxides alone it was hardly better than predicting no change. Barriers for electrons failed the same check (1.6 eV off, no better than no change), and oxynitrides, the interface's own dipole and the other properties are unchecked.", "properties": {"barrier for holes": {"bar": "missed, with an error in a change of 0.63 eV, where 0.5 was allowed and predicting no change gives 1.03", "least_change_taken_as_resolved": "0.65 eV"}}, "failed": {"barrier for electrons": "an error in a change of 1.63 eV, against a bar of 0.50 and 1.60 for predicting no change"}}, "known_limit": "Against 12 measured cases on GaN and SiC, ten of this method's conduction edges were within about 0.8 eV, as often high as low. MgO's was about 3 eV too low, and that of an oxide of Al and Ti 1.5 eV too high. So a change in the barrier for electrons between insulators was no better than predicting none.", "caveats": ["By our own rule, a cell is partly crystallised if its cations' strongest Bragg peak is over half a perfect crystal's. Glassy ones have 0.15 to 0.4 of it, and some lie between.", "The hybrid's gaps of these glasses can miss those of real films by about 2 eV either way. Silica's is 9.9 eV against a measured 8.9 (Afanas'ev and Stesmans, 2000), and MgO's barriers on GaN are 2.3 eV for holes and 0.1 for electrons, against a measured 1.2 and 2.8 (Supardan and colleagues, 2019)."], "against_photoemission": "This very pair wasn't compared. In the check's Ta₂O₅ on GaN, the insulator's conduction edge over the channel's valence edge is 0.78 eV above one group's measured value, and the barrier for holes is 0.44 eV above one group's measured value. This design may miss by another amount.", "quench_ps": 13.8, "partly_crystallised": false, "strongest_bragg_peak_of_the_cations": 0.308, "barriers_ev": {"electrons": 1.11, "holes": 1.371}, "r2scan_gap_at_one_k_point_ev": 2.391, "largest_force_left_ev_angstrom": 0.094, "structure_from_learned_potential": {"lattice_angstrom": [[9.567, 5.524, 0.0], [-9.567, 5.524, 0.0], [0.0, 0.0, 44.584]], "sites_fractional": [["Ga", 0.9935, 0.4995, 0.6271], ["Ga", 0.1644, 0.8313, 0.6278], ["Ga", 0.9993, 0.9991, 0.6302], ["Ga", 0.1622, 0.3332, 0.6279], ["Ga", 0.33, 0.6665, 0.6299], ["Ga", 0.3296, 0.1652, 0.6263], ["Ga", 0.4972, 0.4981, 0.6325], ["Ga", 0.666, 0.8383, 0.6309], ["Ga", 0.4964, 0.0013, 0.6283], ["Ga", 0.6623, 0.3349, 0.6295], ["Ga", 0.8373, 0.6737, 0.6293], ["Ga", 0.8296, 0.1671, 0.6304], ["N", 0.1641, 0.6627, 0.6144], ["N", 0.3316, 0.9981, 0.6134], ["N", 0.163, 0.1674, 0.6146], ["N", 0.3334, 0.5003, 0.6162], ["N", 0.4977, 0.8338, 0.6156], ["N", 0.497, 0.3358, 0.6148], ["N", 0.6637, 0.6685, 0.6177], ["N", 0.8325, 0.0026, 0.6159], ["N", 0.6651, 0.1688, 0.6154], ["N", 0.8275, 0.502, 0.6141], ["N", 0.9998, 0.8352, 0.6133], ["N", 0.9939, 0.3313, 0.6142], ["Ga", 0.1667, 0.6661, 0.5709], ["Ga", 0.3332, 0.9992, 0.5704], ["Ga", 0.1654, 0.1661, 0.571], ["Ga", 0.3341, 0.5002, 0.5718], ["Ga", 0.4999, 0.8333, 0.5715], ["Ga", 0.5002, 0.3345, 0.5712], ["Ga", 0.6661, 0.6668, 0.5724], ["Ga", 0.8336, 0.0006, 0.5718], ["Ga", 0.667, 0.1674, 0.5714], ["Ga", 0.8324, 0.5005, 0.5709], ["Ga", 0.9998, 0.8336, 0.5706], ["Ga", 0.9986, 0.3325, 0.5708], ["N", 0.0, 0.5, 0.5567], ["N", 0.1667, 0.8333, 0.5567], ["N", 0.0, 0.0, 0.5567], ["N", 0.1667, 0.3333, 0.5567], ["N", 0.3333, 0.6667, 0.5567], ["N", 0.3333, 0.1667, 0.5567], ["N", 0.5, 0.5, 0.5567], ["N", 0.6667, 0.8333, 0.5567], ["N", 0.5, 0.0, 0.5567], ["N", 0.6667, 0.3333, 0.5567], ["N", 0.8333, 0.6667, 0.5567], ["N", 0.8333, 0.1667, 0.5567], ["Ga", 0.0, 0.5, 0.5128], ["Ga", 0.1667, 0.8333, 0.5128], ["Ga", 0.0, 0.0, 0.5128], ["Ga", 0.1667, 0.3333, 0.5128], ["Ga", 0.3333, 0.6667, 0.5128], ["Ga", 0.3333, 0.1667, 0.5128], ["Ga", 0.5, 0.5, 0.5128], ["Ga", 0.6667, 0.8333, 0.5128], ["Ga", 0.5, 0.0, 0.5128], ["Ga", 0.6667, 0.3333, 0.5128], ["Ga", 0.8333, 0.6667, 0.5128], ["Ga", 0.8333, 0.1667, 0.5128], ["N", 0.1667, 0.6667, 0.4985], ["N", 0.3333, 1.0, 0.4985], ["N", 0.1667, 0.1667, 0.4985], ["N", 0.3333, 0.5, 0.4985], ["N", 0.5, 0.8333, 0.4985], ["N", 0.5, 0.3333, 0.4985], ["N", 0.6667, 0.6667, 0.4985], ["N", 0.8333, 1.0, 0.4985], ["N", 0.6667, 0.1667, 0.4985], ["N", 0.8333, 0.5, 0.4985], ["N", 0.0, 0.8333, 0.4985], ["N", 1.0, 0.3333, 0.4985], ["Ga", 0.1667, 0.6667, 0.4546], ["Ga", 0.3333, 1.0, 0.4546], ["Ga", 0.1667, 0.1667, 0.4546], ["Ga", 0.3333, 0.5, 0.4546], ["Ga", 0.5, 0.8333, 0.4546], ["Ga", 0.5, 0.3333, 0.4546], ["Ga", 0.6667, 0.6667, 0.4546], ["Ga", 0.8333, 1.0, 0.4546], ["Ga", 0.6667, 0.1667, 0.4546], ["Ga", 0.8333, 0.5, 0.4546], ["Ga", 0.0, 0.8333, 0.4546], ["Ga", 1.0, 0.3333, 0.4546], ["N", 0.0, 0.5, 0.4402], ["N", 0.1667, 0.8333, 0.4402], ["N", 0.0, 0.0, 0.4402], ["N", 0.1667, 0.3333, 0.4402], ["N", 0.3333, 0.6667, 0.4402], ["N", 0.3333, 0.1667, 0.4402], ["N", 0.5, 0.5, 0.4402], ["N", 0.6667, 0.8333, 0.4402], ["N", 0.5, 0.0, 0.4402], ["N", 0.6667, 0.3333, 0.4402], ["N", 0.8333, 0.6667, 0.4402], ["N", 0.8333, 0.1667, 0.4402], ["Ga", 0.0, 0.5, 0.3963], ["Ga", 0.1667, 0.8333, 0.3963], ["Ga", 0.0, 0.0, 0.3963], ["Ga", 0.1667, 0.3333, 0.3963], ["Ga", 0.3333, 0.6667, 0.3963], ["Ga", 0.3333, 0.1667, 0.3963], ["Ga", 0.5, 0.5, 0.3963], ["Ga", 0.6667, 0.8333, 0.3963], ["Ga", 0.5, 0.0, 0.3963], ["Ga", 0.6667, 0.3333, 0.3963], ["Ga", 0.8333, 0.6667, 0.3963], ["Ga", 0.8333, 0.1667, 0.3963], ["N", 0.1667, 0.6667, 0.3819], ["N", 0.3333, 1.0, 0.3819], ["N", 0.1667, 0.1667, 0.3819], ["N", 0.3333, 0.5, 0.3819], ["N", 0.5, 0.8333, 0.3819], ["N", 0.5, 0.3333, 0.3819], ["N", 0.6667, 0.6667, 0.3819], ["N", 0.8333, 1.0, 0.3819], ["N", 0.6667, 0.1667, 0.3819], ["N", 0.8333, 0.5, 0.3819], ["N", 0.0, 0.8333, 0.3819], ["N", 1.0, 0.3333, 0.3819], ["H", 0.3333, 1.0, 0.3591], ["H", 0.1667, 0.1667, 0.3591], ["H", 0.3333, 0.5, 0.3591], ["H", 0.5, 0.8333, 0.3591], ["H", 0.6667, 0.6667, 0.3591], ["H", 0.6667, 0.1667, 0.3591], ["H", 0.8333, 0.5, 0.3591], ["H", 0.0, 0.8333, 0.3591], ["H", 1.0, 0.3333, 0.3591], ["Ga", 0.0026, 0.4977, 0.0011], ["Ga", 0.1689, 0.8378, 0.0009], ["Ga", 0.004, 0.0003, 0.9991], ["Ga", 0.1733, 0.3356, 0.9999], ["Ga", 0.3352, 0.6719, 0.9995], ["Ga", 0.3385, 0.1697, 0.0019], ["Ga", 0.5067, 0.5018, 0.0007], ["Ga", 0.6719, 0.8347, 0.0016], ["Ga", 0.508, 0.0032, 0.0006], ["Ga", 0.6724, 0.3356, 0.9992], ["Ga", 0.8438, 0.6733, 0.0012], ["Ga", 0.8363, 0.1662, 0.9994], ["N", 0.166, 0.668, 0.0144], ["N", 0.3392, 0.0019, 0.0145], ["N", 0.1696, 0.1677, 0.0141], ["N", 0.3393, 0.5054, 0.0134], ["N", 0.5041, 0.8344, 0.0149], ["N", 0.5068, 0.3363, 0.0153], ["N", 0.6726, 0.6682, 0.015], ["N", 0.8393, 0.0027, 0.0143], ["N", 0.6724, 0.1704, 0.0144], ["N", 0.8369, 0.5022, 0.0141], ["N", 0.0063, 0.8387, 0.0158], ["N", 0.0046, 0.3305, 0.0146], ["Ga", 0.1665, 0.6669, 0.0582], ["Ga", 0.3342, 0.0002, 0.0583], ["Ga", 0.1665, 0.1665, 0.058], ["Ga", 0.3342, 0.501, 0.0577], ["Ga", 0.5004, 0.8333, 0.0583], ["Ga", 0.5015, 0.3341, 0.0585], ["Ga", 0.6674, 0.6668, 0.0584], ["Ga", 0.8347, 0.0009, 0.058], ["Ga", 0.6676, 0.1675, 0.0581], ["Ga", 0.8334, 0.5001, 0.058], ["Ga", 0.0009, 0.8343, 0.0588], ["Ga", 0.0004, 0.3324, 0.0582], ["N", 0.0, 0.5, 0.0726], ["N", 0.1667, 0.8333, 0.0726], ["N", 0.0, 0.0, 0.0726], ["N", 0.1667, 0.3333, 0.0726], ["N", 0.3333, 0.6667, 0.0726], ["N", 0.3333, 0.1667, 0.0726], ["N", 0.5, 0.5, 0.0726], ["N", 0.6667, 0.8333, 0.0726], ["N", 0.5, 0.0, 0.0726], ["N", 0.6667, 0.3333, 0.0726], ["N", 0.8333, 0.6667, 0.0726], ["N", 0.8333, 0.1667, 0.0726], ["Ga", 0.0, 0.5, 0.1165], ["Ga", 0.1667, 0.8333, 0.1165], ["Ga", 0.0, 0.0, 0.1165], ["Ga", 0.1667, 0.3333, 0.1165], ["Ga", 0.3333, 0.6667, 0.1165], ["Ga", 0.3333, 0.1667, 0.1165], ["Ga", 0.5, 0.5, 0.1165], ["Ga", 0.6667, 0.8333, 0.1165], ["Ga", 0.5, 0.0, 0.1165], ["Ga", 0.6667, 0.3333, 0.1165], ["Ga", 0.8333, 0.6667, 0.1165], ["Ga", 0.8333, 0.1667, 0.1165], ["N", 0.1667, 0.6667, 0.1309], ["N", 0.3333, 1.0, 0.1309], ["N", 0.1667, 0.1667, 0.1309], ["N", 0.3333, 0.5, 0.1309], ["N", 0.5, 0.8333, 0.1309], ["N", 0.5, 0.3333, 0.1309], ["N", 0.6667, 0.6667, 0.1309], ["N", 0.8333, 1.0, 0.1309], ["N", 0.6667, 0.1667, 0.1309], ["N", 0.8333, 0.5, 0.1309], ["N", 0.0, 0.8333, 0.1309], ["N", 1.0, 0.3333, 0.1309], ["Ga", 0.1667, 0.6667, 0.1748], ["Ga", 0.3333, 1.0, 0.1748], ["Ga", 0.1667, 0.1667, 0.1748], ["Ga", 0.3333, 0.5, 0.1748], ["Ga", 0.5, 0.8333, 0.1748], ["Ga", 0.5, 0.3333, 0.1748], ["Ga", 0.6667, 0.6667, 0.1748], ["Ga", 0.8333, 1.0, 0.1748], ["Ga", 0.6667, 0.1667, 0.1748], ["Ga", 0.8333, 0.5, 0.1748], ["Ga", 0.0, 0.8333, 0.1748], ["Ga", 1.0, 0.3333, 0.1748], ["N", 0.0, 0.5, 0.1891], ["N", 0.1667, 0.8333, 0.1891], ["N", 0.0, 0.0, 0.1891], ["N", 0.1667, 0.3333, 0.1891], ["N", 0.3333, 0.6667, 0.1891], ["N", 0.3333, 0.1667, 0.1891], ["N", 0.5, 0.5, 0.1891], ["N", 0.6667, 0.8333, 0.1891], ["N", 0.5, 0.0, 0.1891], ["N", 0.6667, 0.3333, 0.1891], ["N", 0.8333, 0.6667, 0.1891], ["N", 0.8333, 0.1667, 0.1891], ["Ga", 0.0, 0.5, 0.233], ["Ga", 0.1667, 0.8333, 0.233], ["Ga", 0.0, 0.0, 0.233], ["Ga", 0.1667, 0.3333, 0.233], ["Ga", 0.3333, 0.6667, 0.233], ["Ga", 0.3333, 0.1667, 0.233], ["Ga", 0.5, 0.5, 0.233], ["Ga", 0.6667, 0.8333, 0.233], ["Ga", 0.5, 0.0, 0.233], ["Ga", 0.6667, 0.3333, 0.233], ["Ga", 0.8333, 0.6667, 0.233], ["Ga", 0.8333, 0.1667, 0.233], ["N", 0.1667, 0.6667, 0.2474], ["N", 0.3333, 1.0, 0.2474], ["N", 0.1667, 0.1667, 0.2474], ["N", 0.3333, 0.5, 0.2474], ["N", 0.5, 0.8333, 0.2474], ["N", 0.5, 0.3333, 0.2474], ["N", 0.6667, 0.6667, 0.2474], ["N", 0.8333, 1.0, 0.2474], ["N", 0.6667, 0.1667, 0.2474], ["N", 0.8333, 0.5, 0.2474], ["N", 0.0, 0.8333, 0.2474], ["N", 1.0, 0.3333, 0.2474], ["H", 0.3333, 1.0, 0.2703], ["H", 0.1667, 0.1667, 0.2703], ["H", 0.3333, 0.5, 0.2703], ["H", 0.5, 0.8333, 0.2703], ["H", 0.6667, 0.6667, 0.2703], ["H", 0.6667, 0.1667, 0.2703], ["H", 0.8333, 0.5, 0.2703], ["H", 0.0, 0.8333, 0.2703], ["H", 1.0, 0.3333, 0.2703], ["O", 0.451, 0.6805, 0.8008], ["O", 0.5593, 0.2369, 0.7781], ["Hf", 0.0172, 0.5538, 0.7467], ["Ta", 0.4951, 0.4594, 0.7161], ["O", 0.5927, 0.7983, 0.8467], ["Hf", 0.2474, 0.5937, 0.7934], ["O", 0.6749, 0.3306, 0.9567], ["O", 0.4397, 0.2705, 0.718], ["O", 0.985, 0.0017, 0.841], ["O", 0.2029, 0.3502, 0.9587], ["O", 0.9263, 0.2058, 0.8475], ["Ta", 0.4175, 0.1075, 0.6977], ["O", 0.0752, 0.0189, 0.9009], ["O", 0.8278, 0.8537, 0.7389], ["O", 0.5393, 0.9707, 0.7847], ["O", 0.0132, 0.2926, 0.9122], ["O", 0.9974, 0.974, 0.67], ["O", 0.8091, 0.216, 0.7868], ["O", 0.8849, 0.733, 0.9057], ["Ta", 0.1104, 0.0084, 0.8088], ["O", 0.0504, 0.4426, 0.7777], ["O", 0.2949, 0.5553, 0.9088], ["O", 0.4929, 0.88, 0.9084], ["O", 0.9668, 0.6959, 0.7248], ["O", 0.8824, 0.4663, 0.9072], ["Hf", 0.807, 0.5015, 0.692], ["O", 0.9902, 0.6303, 0.8581], ["Hf", 0.0006, 0.2764, 0.8066], ["Ta", 0.4108, 0.2709, 0.7873], ["Ta", 0.9783, 0.1032, 0.8742], ["O", 0.1727, 0.2706, 0.8752], ["O", 0.7156, 0.1731, 0.9048], ["O", 0.4899, 0.4106, 0.8197], ["Hf", 0.7024, 0.663, 0.9358], ["O", 0.128, 0.5189, 0.7107], ["O", 0.0123, 0.1182, 0.7841], ["O", 0.4374, 0.2194, 0.8615], ["Ta", 0.5116, 0.3178, 0.9354], ["Ta", 0.839, 0.7048, 0.761], ["O", 0.4103, 0.393, 0.7607], ["O", 0.9847, 0.8531, 0.7857], ["O", 0.0127, 0.9877, 0.9579], ["Ta", 0.948, 0.0531, 0.7433], ["O", 0.5487, 0.045, 0.8475], ["Hf", 0.0604, 0.8714, 0.695], ["Hf", 0.4659, 0.7018, 0.8848], ["O", 0.9475, 0.4637, 0.6676], ["O", 0.8911, 0.5776, 0.7756], ["Ta", 0.2148, 0.3704, 0.918], ["O", 0.0021, 0.2305, 0.725], ["Ta", 0.0417, 0.8804, 0.9291], ["O", 0.1635, 0.8197, 0.6678], ["O", 0.3356, 0.67, 0.6713], ["O", 0.2377, 0.6818, 0.7519], ["Ta", 0.3559, 0.3268, 0.8568], ["Ta", 0.329, 0.6731, 0.7125], ["Hf", 0.4734, 0.8611, 0.824], ["O", 0.6333, 0.7544, 0.9084], ["Ta", 0.5947, 0.1878, 0.8748], ["O", 0.8251, 0.011, 0.8988], ["Hf", 0.679, 0.97, 0.9304], ["O", 0.544, 0.5019, 0.9595], ["O", 0.6525, 0.3499, 0.6707], ["O", 0.1882, 0.8415, 0.9034], ["O", 0.7347, 0.6276, 0.8506], ["O", 0.1242, 0.3333, 0.6684], ["O", 0.3302, 0.142, 0.6665], ["O", 0.3717, 0.3425, 0.9077], ["O", 0.4918, 0.4866, 0.6752], ["O", 0.9769, 0.4443, 0.9616], ["O", 0.2709, 0.9633, 0.7155], ["Hf", 0.3393, 0.8583, 0.9371], ["O", 0.8664, 0.6798, 0.6704], ["O", 0.6529, 0.4897, 0.909], ["O", 0.1861, 0.4305, 0.8206], ["O", 0.3129, 0.7022, 0.9601], ["O", 0.4074, 0.5696, 0.7254], ["O", 0.0846, 0.0338, 0.7269], ["O", 0.1788, 0.8728, 0.959], ["O", 0.2558, 0.7541, 0.814], ["O", 0.4438, 0.5278, 0.8613], ["O", 0.4873, 0.1679, 0.9113], ["O", 0.6842, 0.8315, 0.9604], ["O", 0.8182, 0.1715, 0.6746], ["Ta", 0.994, 0.3386, 0.6928], ["Ta", 0.6457, 0.0022, 0.6973], ["O", 0.873, 0.7098, 0.9604], ["O", 0.4836, 0.8555, 0.7173], ["O", 0.7189, 0.3655, 0.8606], ["O", 0.5878, 0.1343, 0.7223], ["Ta", 0.8725, 0.3251, 0.931], ["Hf", 0.5884, 0.6282, 0.8243], ["Hf", 0.1789, 0.7866, 0.8591], ["O", 0.8084, 0.1474, 0.9577], ["O", 0.6864, 0.5475, 0.7258], ["O", 0.867, 0.3976, 0.7221], ["O", 0.2607, 0.0871, 0.7793], ["Ta", 0.6488, 0.1316, 0.7641], ["O", 0.7493, 0.0462, 0.7356], ["O", 0.6881, 0.6581, 0.7857], ["O", 0.5124, 0.0283, 0.6706], ["Ta", 0.8147, 0.5579, 0.8779], ["O", 0.2491, 0.2173, 0.8217], ["O", 0.3715, 0.2053, 0.9616], ["O", 0.6659, 0.8831, 0.6715], ["O", 0.1919, 0.9438, 0.8359], ["O", 0.3469, 0.7647, 0.8629], ["O", 0.5147, 0.9917, 0.9593]]}, "structure_after_r2scan": {"lattice_angstrom": [[9.567, 5.524, 0.0], [-9.567, 5.524, 0.0], [0.0, 0.0, 44.584]], "sites_fractional": [["Ga", 0.992, 0.4982, 0.6271], ["Ga", 0.1624, 0.8304, 0.6277], ["Ga", 0.9975, 0.9978, 0.6299], ["Ga", 0.1603, 0.332, 0.628], ["Ga", 0.3282, 0.6654, 0.63], ["Ga", 0.328, 0.1638, 0.6264], ["Ga", 0.4952, 0.4968, 0.6324], ["Ga", 0.6643, 0.8368, 0.6306], ["Ga", 0.4948, 0.0002, 0.6281], ["Ga", 0.6607, 0.3342, 0.6293], ["Ga", 0.8356, 0.6724, 0.6292], ["Ga", 0.8278, 0.1659, 0.6302], ["N", 0.1626, 0.6619, 0.6145], ["N", 0.3302, 0.997, 0.6134], ["N", 0.1618, 0.1666, 0.6146], ["N", 0.3315, 0.4992, 0.6163], ["N", 0.496, 0.8327, 0.6156], ["N", 0.4952, 0.3346, 0.6148], ["N", 0.6619, 0.6671, 0.6176], ["N", 0.8307, 0.0015, 0.6157], ["N", 0.6636, 0.1679, 0.6153], ["N", 0.8266, 0.5012, 0.6141], ["N", 0.9982, 0.8342, 0.6132], ["N", 0.9923, 0.3303, 0.6141], ["Ga", 0.1665, 0.6661, 0.571], ["Ga", 0.3331, 0.9992, 0.5703], ["Ga", 0.1653, 0.1662, 0.571], ["Ga", 0.3338, 0.5001, 0.5719], ["Ga", 0.4996, 0.8332, 0.5715], ["Ga", 0.5, 0.3345, 0.5712], ["Ga", 0.6659, 0.6666, 0.5724], ["Ga", 0.8333, 0.0005, 0.5717], ["Ga", 0.6669, 0.1673, 0.5713], ["Ga", 0.8323, 0.5005, 0.5709], ["Ga", 0.9997, 0.8335, 0.5706], ["Ga", 0.9985, 0.3325, 0.5708], ["N", 0.0, 0.5, 0.5567], ["N", 0.1667, 0.8333, 0.5567], ["N", 0.0, 0.0, 0.5567], ["N", 0.1667, 0.3333, 0.5567], ["N", 0.3333, 0.6667, 0.5567], ["N", 0.3333, 0.1667, 0.5567], ["N", 0.5, 0.5, 0.5567], ["N", 0.6667, 0.8333, 0.5567], ["N", 0.5, 0.0, 0.5567], ["N", 0.6667, 0.3333, 0.5567], ["N", 0.8333, 0.6667, 0.5567], ["N", 0.8333, 0.1667, 0.5567], ["Ga", 0.0, 0.5, 0.5128], ["Ga", 0.1667, 0.8333, 0.5128], ["Ga", 0.0, 0.0, 0.5128], ["Ga", 0.1667, 0.3333, 0.5128], ["Ga", 0.3333, 0.6667, 0.5128], ["Ga", 0.3333, 0.1667, 0.5128], ["Ga", 0.5, 0.5, 0.5128], ["Ga", 0.6667, 0.8333, 0.5128], ["Ga", 0.5, 0.0, 0.5128], ["Ga", 0.6667, 0.3333, 0.5128], ["Ga", 0.8333, 0.6667, 0.5128], ["Ga", 0.8333, 0.1667, 0.5128], ["N", 0.1667, 0.6667, 0.4985], ["N", 0.3333, 1.0, 0.4985], ["N", 0.1667, 0.1667, 0.4985], ["N", 0.3333, 0.5, 0.4985], ["N", 0.5, 0.8333, 0.4985], ["N", 0.5, 0.3333, 0.4985], ["N", 0.6667, 0.6667, 0.4985], ["N", 0.8333, 1.0, 0.4985], ["N", 0.6667, 0.1667, 0.4985], ["N", 0.8333, 0.5, 0.4985], ["N", 0.0, 0.8333, 0.4985], ["N", 1.0, 0.3333, 0.4985], ["Ga", 0.1667, 0.6667, 0.4546], ["Ga", 0.3333, 1.0, 0.4546], ["Ga", 0.1667, 0.1667, 0.4546], ["Ga", 0.3333, 0.5, 0.4546], ["Ga", 0.5, 0.8333, 0.4546], ["Ga", 0.5, 0.3333, 0.4546], ["Ga", 0.6667, 0.6667, 0.4546], ["Ga", 0.8333, 1.0, 0.4546], ["Ga", 0.6667, 0.1667, 0.4546], ["Ga", 0.8333, 0.5, 0.4546], ["Ga", 0.0, 0.8333, 0.4546], ["Ga", 1.0, 0.3333, 0.4546], ["N", 0.0, 0.5, 0.4402], ["N", 0.1667, 0.8333, 0.4402], ["N", 0.0, 0.0, 0.4402], ["N", 0.1667, 0.3333, 0.4402], ["N", 0.3333, 0.6667, 0.4402], ["N", 0.3333, 0.1667, 0.4402], ["N", 0.5, 0.5, 0.4402], ["N", 0.6667, 0.8333, 0.4402], ["N", 0.5, 0.0, 0.4402], ["N", 0.6667, 0.3333, 0.4402], ["N", 0.8333, 0.6667, 0.4402], ["N", 0.8333, 0.1667, 0.4402], ["Ga", 0.0, 0.5, 0.3963], ["Ga", 0.1667, 0.8333, 0.3963], ["Ga", 0.0, 0.0, 0.3963], ["Ga", 0.1667, 0.3333, 0.3963], ["Ga", 0.3333, 0.6667, 0.3963], ["Ga", 0.3333, 0.1667, 0.3963], ["Ga", 0.5, 0.5, 0.3963], ["Ga", 0.6667, 0.8333, 0.3963], ["Ga", 0.5, 0.0, 0.3963], ["Ga", 0.6667, 0.3333, 0.3963], ["Ga", 0.8333, 0.6667, 0.3963], ["Ga", 0.8333, 0.1667, 0.3963], ["N", 0.1667, 0.6667, 0.3819], ["N", 0.3333, 1.0, 0.3819], ["N", 0.1667, 0.1667, 0.3819], ["N", 0.3333, 0.5, 0.3819], ["N", 0.5, 0.8333, 0.3819], ["N", 0.5, 0.3333, 0.3819], ["N", 0.6667, 0.6667, 0.3819], ["N", 0.8333, 1.0, 0.3819], ["N", 0.6667, 0.1667, 0.3819], ["N", 0.8333, 0.5, 0.3819], ["N", 0.0, 0.8333, 0.3819], ["N", 1.0, 0.3333, 0.3819], ["H", 0.3333, 1.0, 0.3591], ["H", 0.1667, 0.1667, 0.3591], ["H", 0.3333, 0.5, 0.3591], ["H", 0.5, 0.8333, 0.3591], ["H", 0.6667, 0.6667, 0.3591], ["H", 0.6667, 0.1667, 0.3591], ["H", 0.8333, 0.5, 0.3591], ["H", 0.0, 0.8333, 0.3591], ["H", 1.0, 0.3333, 0.3591], ["Ga", 0.0018, 0.496, 0.0007], ["Ga", 0.1682, 0.8366, 0.0009], ["Ga", 0.0034, 0.9987, 0.9988], ["Ga", 0.1724, 0.3341, 0.9998], ["Ga", 0.3344, 0.6703, 0.9994], ["Ga", 0.3378, 0.1684, 0.0018], ["Ga", 0.5062, 0.5001, 0.0005], ["Ga", 0.6709, 0.8329, 0.0014], ["Ga", 0.5067, 0.0015, 0.0004], ["Ga", 0.6715, 0.3336, 0.999], ["Ga", 0.8433, 0.6722, 0.001], ["Ga", 0.8354, 0.1641, 0.9994], ["N", 0.1652, 0.6666, 0.0143], ["N", 0.3386, 0.0009, 0.0145], ["N", 0.1692, 0.1664, 0.014], ["N", 0.3389, 0.5038, 0.0132], ["N", 0.5035, 0.8331, 0.0148], ["N", 0.5066, 0.3349, 0.0152], ["N", 0.6722, 0.6667, 0.0148], ["N", 0.8386, 0.0007, 0.0142], ["N", 0.6717, 0.1688, 0.0143], ["N", 0.8362, 0.5006, 0.0139], ["N", 0.0056, 0.8374, 0.0158], ["N", 0.0039, 0.3292, 0.0144], ["Ga", 0.1662, 0.6667, 0.0581], ["Ga", 0.3342, 0.0, 0.0583], ["Ga", 0.1663, 0.1663, 0.0579], ["Ga", 0.3342, 0.5009, 0.0577], ["Ga", 0.5003, 0.8332, 0.0582], ["Ga", 0.5015, 0.3339, 0.0584], ["Ga", 0.6674, 0.6666, 0.0583], ["Ga", 0.8346, 0.0006, 0.058], ["Ga", 0.6674, 0.1673, 0.058], ["Ga", 0.8332, 0.4999, 0.0579], ["Ga", 0.0007, 0.8342, 0.0588], ["Ga", 0.0003, 0.3322, 0.0581], ["N", 0.0, 0.5, 0.0726], ["N", 0.1667, 0.8333, 0.0726], ["N", 0.0, 0.0, 0.0726], ["N", 0.1667, 0.3333, 0.0726], ["N", 0.3333, 0.6667, 0.0726], ["N", 0.3333, 0.1667, 0.0726], ["N", 0.5, 0.5, 0.0726], ["N", 0.6667, 0.8333, 0.0726], ["N", 0.5, 0.0, 0.0726], ["N", 0.6667, 0.3333, 0.0726], ["N", 0.8333, 0.6667, 0.0726], ["N", 0.8333, 0.1667, 0.0726], ["Ga", 0.0, 0.5, 0.1165], ["Ga", 0.1667, 0.8333, 0.1165], ["Ga", 0.0, 0.0, 0.1165], ["Ga", 0.1667, 0.3333, 0.1165], ["Ga", 0.3333, 0.6667, 0.1165], ["Ga", 0.3333, 0.1667, 0.1165], ["Ga", 0.5, 0.5, 0.1165], ["Ga", 0.6667, 0.8333, 0.1165], ["Ga", 0.5, 0.0, 0.1165], ["Ga", 0.6667, 0.3333, 0.1165], ["Ga", 0.8333, 0.6667, 0.1165], ["Ga", 0.8333, 0.1667, 0.1165], ["N", 0.1667, 0.6667, 0.1309], ["N", 0.3333, 1.0, 0.1309], ["N", 0.1667, 0.1667, 0.1309], ["N", 0.3333, 0.5, 0.1309], ["N", 0.5, 0.8333, 0.1309], ["N", 0.5, 0.3333, 0.1309], ["N", 0.6667, 0.6667, 0.1309], ["N", 0.8333, 1.0, 0.1309], ["N", 0.6667, 0.1667, 0.1309], ["N", 0.8333, 0.5, 0.1309], ["N", 0.0, 0.8333, 0.1309], ["N", 1.0, 0.3333, 0.1309], ["Ga", 0.1667, 0.6667, 0.1748], ["Ga", 0.3333, 1.0, 0.1748], ["Ga", 0.1667, 0.1667, 0.1748], ["Ga", 0.3333, 0.5, 0.1748], ["Ga", 0.5, 0.8333, 0.1748], ["Ga", 0.5, 0.3333, 0.1748], ["Ga", 0.6667, 0.6667, 0.1748], ["Ga", 0.8333, 1.0, 0.1748], ["Ga", 0.6667, 0.1667, 0.1748], ["Ga", 0.8333, 0.5, 0.1748], ["Ga", 0.0, 0.8333, 0.1748], ["Ga", 1.0, 0.3333, 0.1748], ["N", 0.0, 0.5, 0.1891], ["N", 0.1667, 0.8333, 0.1891], ["N", 0.0, 0.0, 0.1891], ["N", 0.1667, 0.3333, 0.1891], ["N", 0.3333, 0.6667, 0.1891], ["N", 0.3333, 0.1667, 0.1891], ["N", 0.5, 0.5, 0.1891], ["N", 0.6667, 0.8333, 0.1891], ["N", 0.5, 0.0, 0.1891], ["N", 0.6667, 0.3333, 0.1891], ["N", 0.8333, 0.6667, 0.1891], ["N", 0.8333, 0.1667, 0.1891], ["Ga", 0.0, 0.5, 0.233], ["Ga", 0.1667, 0.8333, 0.233], ["Ga", 0.0, 0.0, 0.233], ["Ga", 0.1667, 0.3333, 0.233], ["Ga", 0.3333, 0.6667, 0.233], ["Ga", 0.3333, 0.1667, 0.233], ["Ga", 0.5, 0.5, 0.233], ["Ga", 0.6667, 0.8333, 0.233], ["Ga", 0.5, 0.0, 0.233], ["Ga", 0.6667, 0.3333, 0.233], ["Ga", 0.8333, 0.6667, 0.233], ["Ga", 0.8333, 0.1667, 0.233], ["N", 0.1667, 0.6667, 0.2474], ["N", 0.3333, 1.0, 0.2474], ["N", 0.1667, 0.1667, 0.2474], ["N", 0.3333, 0.5, 0.2474], ["N", 0.5, 0.8333, 0.2474], ["N", 0.5, 0.3333, 0.2474], ["N", 0.6667, 0.6667, 0.2474], ["N", 0.8333, 1.0, 0.2474], ["N", 0.6667, 0.1667, 0.2474], ["N", 0.8333, 0.5, 0.2474], ["N", 0.0, 0.8333, 0.2474], ["N", 1.0, 0.3333, 0.2474], ["H", 0.3333, 1.0, 0.2703], ["H", 0.1667, 0.1667, 0.2703], ["H", 0.3333, 0.5, 0.2703], ["H", 0.5, 0.8333, 0.2703], ["H", 0.6667, 0.6667, 0.2703], ["H", 0.6667, 0.1667, 0.2703], ["H", 0.8333, 0.5, 0.2703], ["H", 0.0, 0.8333, 0.2703], ["H", 1.0, 0.3333, 0.2703], ["O", 0.4466, 0.6725, 0.8007], ["O", 0.5459, 0.224, 0.7781], ["Hf", 0.0126, 0.5499, 0.7469], ["Ta", 0.4891, 0.4544, 0.716], ["O", 0.5872, 0.7899, 0.8467], ["Hf", 0.2435, 0.5837, 0.7929], ["O", 0.6716, 0.3251, 0.9564], ["O", 0.4382, 0.2668, 0.717], ["O", 0.9779, 0.9966, 0.841], ["O", 0.1993, 0.3449, 0.9586], ["O", 0.9208, 0.2011, 0.8475], ["Ta", 0.411, 0.1003, 0.6977], ["O", 0.0675, 0.0113, 0.9009], ["O", 0.8242, 0.8473, 0.7372], ["O", 0.5323, 0.9605, 0.7848], ["O", 0.0074, 0.283, 0.9117], ["O", 0.9942, 0.9719, 0.6696], ["O", 0.8001, 0.2085, 0.7863], ["O", 0.8813, 0.7254, 0.9052], ["Ta", 0.0998, 0.999, 0.8086], ["O", 0.0407, 0.4388, 0.7786], ["O", 0.2883, 0.5468, 0.9084], ["O", 0.4882, 0.8722, 0.9086], ["O", 0.9625, 0.69, 0.7243], ["O", 0.8786, 0.4583, 0.907], ["Hf", 0.8049, 0.4995, 0.6919], ["O", 0.9854, 0.6191, 0.858], ["Hf", 0.9915, 0.2698, 0.8064], ["Ta", 0.3987, 0.2603, 0.7869], ["Ta", 0.9719, 0.0983, 0.8743], ["O", 0.1677, 0.2622, 0.8751], ["O", 0.7113, 0.1675, 0.905], ["O", 0.4805, 0.4035, 0.8189], ["Hf", 0.6993, 0.6574, 0.9355], ["O", 0.1243, 0.5115, 0.7112], ["O", 0.0044, 0.1123, 0.7842], ["O", 0.4358, 0.2149, 0.861], ["Ta", 0.5082, 0.3122, 0.9351], ["Ta", 0.8288, 0.6961, 0.7601], ["O", 0.3958, 0.3804, 0.7598], ["O", 0.9714, 0.846, 0.7851], ["O", 0.0086, 0.9815, 0.9578], ["Ta", 0.9422, 0.0472, 0.7431], ["O", 0.5435, 0.0367, 0.8476], ["Hf", 0.0537, 0.8682, 0.695], ["Hf", 0.4605, 0.6939, 0.8848], ["O", 0.9456, 0.4615, 0.6675], ["O", 0.882, 0.5709, 0.7751], ["Ta", 0.2101, 0.3625, 0.9178], ["O", 0.9956, 0.2244, 0.7252], ["Ta", 0.0376, 0.8735, 0.929], ["O", 0.1577, 0.8181, 0.6678], ["O", 0.33, 0.6647, 0.6712], ["O", 0.2329, 0.676, 0.752], ["Ta", 0.3513, 0.3198, 0.8565], ["Ta", 0.3243, 0.6694, 0.7126], ["Hf", 0.4673, 0.8511, 0.8242], ["O", 0.6282, 0.7462, 0.9082], ["Ta", 0.5907, 0.1806, 0.8746], ["O", 0.8168, 0.003, 0.8983], ["Hf", 0.6741, 0.9644, 0.9304], ["O", 0.5426, 0.4974, 0.9594], ["O", 0.6523, 0.3491, 0.6704], ["O", 0.1826, 0.8342, 0.9032], ["O", 0.7304, 0.6184, 0.85], ["O", 0.1175, 0.3274, 0.6683], ["O", 0.3254, 0.1353, 0.6663], ["O", 0.3675, 0.3353, 0.9074], ["O", 0.4883, 0.4837, 0.6751], ["O", 0.9735, 0.4397, 0.9615], ["O", 0.2642, 0.9569, 0.7157], ["Hf", 0.3352, 0.8523, 0.9369], ["O", 0.862, 0.6769, 0.6702], ["O", 0.6494, 0.4834, 0.9088], ["O", 0.1835, 0.4166, 0.8191], ["O", 0.3107, 0.697, 0.9599], ["O", 0.404, 0.5671, 0.7255], ["O", 0.0813, 0.0332, 0.7265], ["O", 0.1768, 0.8688, 0.9591], ["O", 0.2487, 0.7402, 0.8144], ["O", 0.4387, 0.5207, 0.861], ["O", 0.483, 0.1617, 0.911], ["O", 0.6805, 0.8262, 0.9603], ["O", 0.8144, 0.1678, 0.6743], ["Ta", 0.9887, 0.3339, 0.693], ["Ta", 0.6426, 0.9982, 0.697], ["O", 0.8708, 0.7049, 0.96], ["O", 0.4805, 0.8503, 0.7167], ["O", 0.716, 0.3581, 0.8603], ["O", 0.5817, 0.1273, 0.7221], ["Ta", 0.8687, 0.3186, 0.9311], ["Hf", 0.583, 0.6197, 0.8241], ["Hf", 0.1725, 0.7767, 0.859], ["O", 0.8054, 0.1414, 0.9578], ["O", 0.6808, 0.5428, 0.7257], ["O", 0.8637, 0.3936, 0.722], ["O", 0.2475, 0.0776, 0.7785], ["Ta", 0.639, 0.1222, 0.7642], ["O", 0.7427, 0.039, 0.7354], ["O", 0.6777, 0.6492, 0.7847], ["O", 0.5086, 0.0241, 0.6704], ["Ta", 0.8102, 0.5498, 0.8776], ["O", 0.2438, 0.2053, 0.8219], ["O", 0.369, 0.2013, 0.9615], ["O", 0.664, 0.88, 0.6712], ["O", 0.1793, 0.9283, 0.8349], ["O", 0.342, 0.7582, 0.8633], ["O", 0.5095, 0.9869, 0.9592]]}, "definitions": "The barrier for holes is the channel's valence edge less the insulator's, and that for electrons is the insulator's conduction edge less the channel's. By our own rule, the glass's valence edge passes over one filled level for every 20 anions, which in oxides usually puts it 0.2 to 0.7 eV under the highest, and with nitrogen can put it further. Its conduction edge passes over up to as many empty levels that are spread over fewer than ten atoms.", "run_times": ["r²SCAN and HSE06 on the channel's crystal (4 atoms): 11 s on 16 vCPUs (Intel Xeon).", "melt, quench and vibrations of the glass with PET-MAD, 6 runs (99 atoms): 2,014 to 2,420 s each on 4 vCPUs (AMD EPYC).", "r²SCAN relaxation of the glass in the DFT code, 6 runs (99 atoms): 110 to 450 s each on 16 vCPUs (AMD EPYC, Intel Xeon).", "levels of the glass in the DFT code, once with HSE06 and twice with dielectric-dependent PBE0, 6 runs (99 atoms): 310 to 580 s each on 16 vCPUs (AMD EPYC, Intel Xeon).", "melt and quench of the insulator on the channel with PET-MAD, 10 runs (276 atoms): 1,112 to 1,823 s each on 16 vCPUs (AMD EPYC, Intel Xeon).", "r²SCAN relaxation of the stack in the DFT code, 10 runs (366 atoms): 374 to 1,353 s each on 16 vCPUs (AMD EPYC, Intel Xeon)."]}